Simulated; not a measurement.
{"formula": "MgCd3Se4", "space_group": "P-43m", "property": "point defect", "of": {"defect": "Li on Mg's site"}, "method": {"name": "r²SCAN+rVV10 supercell at one k-point, searched from several starting structures in PBEsol, corrected for its size, and set against HSE06's band edges", "program": "VASP 6.6.1, with our DFT code for the band edges and the permittivity, and pydefect 0.10.1 for the correction", "known_error": "Twenty-four acceptors' levels were 0.26 eV from measured ones on average, and mostly too deep, and localised holes were up to 0.8 eV too deep; formation energies were 0.5 eV off for Schottky and Frenkel pairs, nearly all in halides, and a like calculation of neutral oxygen vacancies was 0.8 eV off."}, "notes": ["Charges from +1 to −1 were calculated, in a supercell of 48 atoms whose images lie 10.5 Å apart. There, at one mean-value k-point, away from Γ, VASP relaxed eight defect structures with PBEsol, and then, with r²SCAN+rVV10, the best at each charge that the defect held. A relaxation stops, often at its first step in the second functional, once it is predicted to gain under 4 meV more in the first or 8 meV in the second, and that gain is counted. One that runs out of steps may have up to 50 meV left. The size correction (after Kumagai and Oba) uses a static permittivity of 8.8.", "Only the nearest neighbours are listed, so longer bonds may be left out.", "The remaining notes are on the crystal's structure and ground state.", "The gap in r²SCAN+rVV10 is typically 20 to 30% too narrow, by our tests."], "caution": "Some of these results are doubtful; see the notes after them.", "structure": {"cell": {"a": 6.057}, "sites": [["Mg", "1a", 0, 0, 0], ["Cd", "3c", 0, 0.5, 0.5], ["Se", "4e", 0.2446, 0.2446, 0.2446]], "relaxed_in": "r²SCAN+rVV10", "starting_structure": "a calculated one from the Open Quantum Materials Database"}, "values": {"host_band_gap_eV": 2.04, "stable_charges": [0, -1], "further_charges_may_be_stable": true, "transition_levels": [{"charges": "0/-1", "above_valence_band_eV": 0.38, "below_conduction_band_eV": 1.66, "kind": "hole localised at the defect"}], "formation_energy_with_fermi_level_at_valence_band_top_eV": {"+1": 1.13, "0": 1.04, "-1": 1.42}, "formation_energy_with_fermi_level_in_mid_gap_eV": 0.4, "growth_for_these_energies": {"favours_the_defect": "most", "chemical_potentials_from_elements_at_0_K_eV": {"Li": -2.1, "Mg": -2.88}, "in_equilibrium_with": ["the phases into which the crystal would decompose, in its place", "solid CdSe from the Materials Project", "solid Li₂Se from the Materials Project", "solid MgSe₂ from the Materials Project"]}, "unpaired_electrons": {"0": 1, "-1": 0}, "capture_of_a_carrier": {"charge_before": 0, "captures": "electron", "zero_phonon_line_eV": 1.66, "relaxation_energy_eV": 0.55, "mean_phonon_energy_meV": 20, "huang_rhys_factor": 27.1, "classical_barrier_to_nonradiative_capture_eV": 0.56, "emission_peak_if_radiative_eV": 1.11, "emission_width_at_300_K_eV": 0.41}}, "ground_state": {"method": "r²SCAN+rVV10", "program": "our DFT code", "energy_above_hull_meV_per_atom": 8, "magnetic_order": "none"}, "notes_on_the_results": {"notes": ["Aligned by the mean electrostatic potential, HSE06's valence-band top lies 0.28 eV below r²SCAN+rVV10's, and its conduction-band bottom 0.21 eV above r²SCAN+rVV10's, whose gap is 1.54 eV with the supercell's settings. Unless it is said below, a deep level stays put while those edges move, so its depth changes by that edge's shift.", "At the level (0/−1) the hole is localised on a single Se (one with 3 Cd and 1 Li neighbours). Its energy is taken from the orbital that it empties, in the distorted cell with that orbital filled, since r²SCAN would spread it out, and moves with the valence-band top from r²SCAN to HSE06. It isn't known whether the defect can turn positive, since no starting structure put a second hole into the first one's distortion.", "At a charge of −1, it has 4 Se at 2.51 Å, where Mg had 4 Se at 2.57 Å. At a charge of 0 the defect has the localised hole. 61% of its orbital is on one Se, with 13% in all on two more Se nearby. The first Se's bond to Li, of 2.50 Å, lengthens by 0.53 Å, and its 3 bonds to Cd, of 2.61 Å, lengthen by 0.07 Å. The Se moves 0.41 Å relative to those neighbours.", "At a charge of +1 it or the atoms near it can rearrange, but the best such structure that was found misses being stable by 0.09 eV where it comes nearest: it has 4 Se at 2.40 to 2.54 Å, where Mg had 4 Se at 2.57 Å, and lies 0.5 Å off the site, and 2 Se atoms have moved 0.9 Å off their sites.", "These energies put the crystal 8 meV per atom above its competing phases of other formulas, which is within the functional's error, so it is taken as level with them, which narrows the chemical potentials' range or fixes them.", "At a charge of 0 the defect can capture an electron from the conduction-band bottom, which frees 1.66 eV. The atoms then move, by 5.4 amu^½ Å in mass-weighted distance, and give 0.55 eV to phonons, so the emission peaks at 1.11 eV. Of that relaxation, 0.12 eV is the correction for the cell's size, mostly for the ions' polarisation beyond it. The motion and its forces are only those within the cell. By the forces that set off that motion, the phonons' mean energy is 20 meV, and so the Huang–Rhys factor is 27. That makes the band 0.25 eV wide at half its height in the cold, and 0.41 eV at 300 K. The two states' parabolas cross 0.56 eV up, which is the classical barrier to capture without light. Any error in HSE06's gap passes into these energies. Stiff modes rule the phonons' mean energy, so the Huang–Rhys factor is a lower bound. In our tests in GaN, this method's emission peaks were 0.15 to 0.9 eV too low.", "With the Fermi level less than 0.62 eV below the conduction-band bottom its energy is below zero, so it would form until it had pushed the Fermi level back."]}, "run_times": {"this_property": ["Our DFT code, r²SCAN single point, 2 runs (8 atoms): 5 s (54 k-points) and 8 s (256 k-points) on 4 vCPUs.", "Our DFT code, r²SCAN single point with band energies, 3 runs (8 atoms): from 3 s (54 k-points, bands at 2 k-points) to 10 s (5×5×5 k-mesh, bands at 4 k-points) on 4 vCPUs, summing to 23 s.", "Our DFT code, HSE06 single point (8 atoms, 54 k-points): 14 s on 16 vCPUs (AMD EPYC).", "Our DFT code, r²SCAN DFPT Γ-point phonons, permittivity and Born charges with their ground state (8 atoms, 5×5×5 k-mesh, further k-points of its own for the field's response): 40 s on 16 vCPUs (AMD EPYC).", "pydefect, finite-size charge corrections, 11 runs: 2 to 3 s each on 4 vCPUs (AMD EPYC), summing to 28 s.", "Its runs, timed or not, include those on the perfect crystal, and any on an element, but not those behind its hull of competing phases."]}}